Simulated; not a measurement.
{"material": "amorphous B₀.₅Ba₀.₅O₀.₉₁N₀.₂₃ on GaN", "family": "amorphous insulators on GaN and silicon carbide", "design": {"channel": "GaN", "host": "Ba", "guest": "B", "share": 0.5, "nitrogen": 0.2}, "what": "one periodic stack of amorphous B₀.₅Ba₀.₅O₀.₉₁N₀.₂₃ and GaN(0001), with two interfaces", "formula": "Ba28Ga120B28H18N134O58", "method": "Quenched from the melt with the learned potential PET-MAD, and partly relaxed in r²SCAN with the channel's inner planes held. The barriers use this stack's line-up, HSE06 edges for the channel, and dielectric-dependent PBE0 edges for the vibrating glass. The channel is two mirrored halves, whose backs are capped with hydrogen and face each other across a gap.", "check_against_measurements": {"summary": "Barriers for holes were compared with 18 photoemission values from three groups, mostly of simple oxides on GaN. A change of insulator within one group's values was 0.63 eV off, against 1.03 eV for predicting no change, but among the metal oxides alone it was hardly better than predicting no change. Barriers for electrons failed the same check (1.6 eV off, no better than no change), and oxynitrides, the interface's own dipole and the other properties are unchecked.", "properties": {"barrier for holes": {"bar": "missed, with an error in a change of 0.63 eV, where 0.5 was allowed and predicting no change gives 1.03", "least_change_taken_as_resolved": "0.65 eV"}}, "failed": {"barrier for electrons": "an error in a change of 1.63 eV, against a bar of 0.50 and 1.60 for predicting no change"}}, "known_limit": "Against 12 measured cases on GaN and SiC, ten of this method's conduction edges were within about 0.8 eV, as often high as low. MgO's was about 3 eV too low, and that of an oxide of Al and Ti 1.5 eV too high. So a change in the barrier for electrons between insulators was no better than predicting none.", "caveats": ["By our own rule, a cell is partly crystallised if its cations' strongest Bragg peak is over half a perfect crystal's. Glassy ones have 0.15 to 0.4 of it, and some lie between.", "The hybrid's gaps of these glasses can miss those of real films by about 2 eV either way. Silica's is 9.9 eV against a measured 8.9 (Afanas'ev and Stesmans, 2000), and MgO's barriers on GaN are 2.3 eV for holes and 0.1 for electrons, against a measured 1.2 and 2.8 (Supardan and colleagues, 2019)."], "quench_ps": 13.8, "partly_crystallised": false, "strongest_bragg_peak_of_the_cations": 0.166, "barriers_ev": {"electrons": 1.549, "holes": 0.622}, "r2scan_gap_at_one_k_point_ev": 0.471, "largest_force_left_ev_angstrom": 0.221, "structure_from_learned_potential": {"lattice_angstrom": [[9.567, 5.524, 0.0], [-9.567, 5.524, 0.0], [0.0, 0.0, 52.856]], "sites_fractional": [["Ga", 0.9908, 0.4929, 0.534], ["Ga", 0.1603, 0.8382, 0.5314], ["Ga", 0.0046, 0.01, 0.5294], ["Ga", 0.183, 0.3399, 0.5344], ["Ga", 0.3325, 0.6709, 0.5308], ["Ga", 0.3452, 0.1707, 0.5318], ["Ga", 0.5117, 0.4946, 0.5288], ["Ga", 0.6693, 0.8373, 0.5296], ["Ga", 0.4918, 0.9952, 0.5304], ["Ga", 0.6535, 0.3502, 0.5313], ["Ga", 0.8339, 0.6729, 0.5292], ["Ga", 0.8384, 0.1689, 0.5314], ["N", 0.16, 0.6659, 0.5211], ["N", 0.329, 0.9966, 0.5185], ["N", 0.1754, 0.1721, 0.5199], ["N", 0.3436, 0.5081, 0.52], ["N", 0.5013, 0.8348, 0.5184], ["N", 0.4931, 0.3287, 0.514], ["N", 0.6685, 0.6723, 0.5179], ["N", 0.8343, 0.0047, 0.5173], ["N", 0.6661, 0.1736, 0.5231], ["N", 0.8326, 0.5033, 0.519], ["N", 0.9997, 0.8396, 0.517], ["N", 0.0079, 0.3348, 0.5207], ["Ga", 0.1648, 0.6664, 0.4828], ["Ga", 0.3321, 0.0, 0.4818], ["Ga", 0.1691, 0.1685, 0.4825], ["Ga", 0.3344, 0.5004, 0.4824], ["Ga", 0.5001, 0.8331, 0.4815], ["Ga", 0.4991, 0.3323, 0.4794], ["Ga", 0.6668, 0.6673, 0.4812], ["Ga", 0.8338, 0.0006, 0.481], ["Ga", 0.6668, 0.1682, 0.4829], ["Ga", 0.8336, 0.5002, 0.4821], ["Ga", 0.0003, 0.8343, 0.481], ["Ga", 0.0021, 0.334, 0.4829], ["N", 0.0, 0.5, 0.4696], ["N", 0.1667, 0.8333, 0.4696], ["N", 0.0, 0.0, 0.4696], ["N", 0.1667, 0.3333, 0.4696], ["N", 0.3333, 0.6667, 0.4696], ["N", 0.3333, 0.1667, 0.4696], ["N", 0.5, 0.5, 0.4696], ["N", 0.6667, 0.8333, 0.4696], ["N", 0.5, 0.0, 0.4696], ["N", 0.6667, 0.3333, 0.4696], ["N", 0.8333, 0.6667, 0.4696], ["N", 0.8333, 0.1667, 0.4696], ["Ga", 0.0, 0.5, 0.4326], ["Ga", 0.1667, 0.8333, 0.4326], ["Ga", 0.0, 0.0, 0.4326], ["Ga", 0.1667, 0.3333, 0.4326], ["Ga", 0.3333, 0.6667, 0.4326], ["Ga", 0.3333, 0.1667, 0.4326], ["Ga", 0.5, 0.5, 0.4326], ["Ga", 0.6667, 0.8333, 0.4326], ["Ga", 0.5, 0.0, 0.4326], ["Ga", 0.6667, 0.3333, 0.4326], ["Ga", 0.8333, 0.6667, 0.4326], ["Ga", 0.8333, 0.1667, 0.4326], ["N", 0.1667, 0.6667, 0.4204], ["N", 0.3333, 1.0, 0.4204], ["N", 0.1667, 0.1667, 0.4204], ["N", 0.3333, 0.5, 0.4204], ["N", 0.5, 0.8333, 0.4204], ["N", 0.5, 0.3333, 0.4204], ["N", 0.6667, 0.6667, 0.4204], ["N", 0.8333, 1.0, 0.4204], ["N", 0.6667, 0.1667, 0.4204], ["N", 0.8333, 0.5, 0.4204], ["N", 0.0, 0.8333, 0.4204], ["N", 1.0, 0.3333, 0.4204], ["Ga", 0.1667, 0.6667, 0.3834], ["Ga", 0.3333, 1.0, 0.3834], ["Ga", 0.1667, 0.1667, 0.3834], ["Ga", 0.3333, 0.5, 0.3834], ["Ga", 0.5, 0.8333, 0.3834], ["Ga", 0.5, 0.3333, 0.3834], ["Ga", 0.6667, 0.6667, 0.3834], ["Ga", 0.8333, 1.0, 0.3834], ["Ga", 0.6667, 0.1667, 0.3834], ["Ga", 0.8333, 0.5, 0.3834], ["Ga", 0.0, 0.8333, 0.3834], ["Ga", 1.0, 0.3333, 0.3834], ["N", 0.0, 0.5, 0.3713], ["N", 0.1667, 0.8333, 0.3713], ["N", 0.0, 0.0, 0.3713], ["N", 0.1667, 0.3333, 0.3713], ["N", 0.3333, 0.6667, 0.3713], ["N", 0.3333, 0.1667, 0.3713], ["N", 0.5, 0.5, 0.3713], ["N", 0.6667, 0.8333, 0.3713], ["N", 0.5, 0.0, 0.3713], ["N", 0.6667, 0.3333, 0.3713], ["N", 0.8333, 0.6667, 0.3713], ["N", 0.8333, 0.1667, 0.3713], ["Ga", 0.0, 0.5, 0.3343], ["Ga", 0.1667, 0.8333, 0.3343], ["Ga", 0.0, 0.0, 0.3343], ["Ga", 0.1667, 0.3333, 0.3343], ["Ga", 0.3333, 0.6667, 0.3343], ["Ga", 0.3333, 0.1667, 0.3343], ["Ga", 0.5, 0.5, 0.3343], ["Ga", 0.6667, 0.8333, 0.3343], ["Ga", 0.5, 0.0, 0.3343], ["Ga", 0.6667, 0.3333, 0.3343], ["Ga", 0.8333, 0.6667, 0.3343], ["Ga", 0.8333, 0.1667, 0.3343], ["N", 0.1667, 0.6667, 0.3222], ["N", 0.3333, 1.0, 0.3222], ["N", 0.1667, 0.1667, 0.3222], ["N", 0.3333, 0.5, 0.3222], ["N", 0.5, 0.8333, 0.3222], ["N", 0.5, 0.3333, 0.3222], ["N", 0.6667, 0.6667, 0.3222], ["N", 0.8333, 1.0, 0.3222], ["N", 0.6667, 0.1667, 0.3222], ["N", 0.8333, 0.5, 0.3222], ["N", 0.0, 0.8333, 0.3222], ["N", 1.0, 0.3333, 0.3222], ["H", 0.3333, 1.0, 0.3029], ["H", 0.1667, 0.1667, 0.3029], ["H", 0.3333, 0.5, 0.3029], ["H", 0.5, 0.8333, 0.3029], ["H", 0.6667, 0.6667, 0.3029], ["H", 0.6667, 0.1667, 0.3029], ["H", 0.8333, 0.5, 0.3029], ["H", 0.0, 0.8333, 0.3029], ["H", 1.0, 0.3333, 0.3029], ["Ga", 0.998, 0.492, 0.9955], ["Ga", 0.1649, 0.8329, 0.9999], ["Ga", 0.0023, 0.9972, 0.0029], ["Ga", 0.1677, 0.3267, 0.9985], ["Ga", 0.3294, 0.6642, 0.0087], ["Ga", 0.3567, 0.1772, 0.9994], ["Ga", 0.5055, 0.5107, 0.9972], ["Ga", 0.6677, 0.8372, 0.0004], ["Ga", 0.4984, 0.0009, 0.9998], ["Ga", 0.6437, 0.3187, 0.0003], ["Ga", 0.8387, 0.664, 0.0009], ["Ga", 0.8317, 0.1671, 0.9998], ["N", 0.16, 0.6627, 0.0117], ["N", 0.3315, 0.9973, 0.0118], ["N", 0.1763, 0.1644, 0.0119], ["N", 0.3309, 0.497, 0.0114], ["N", 0.4984, 0.8322, 0.013], ["N", 0.5001, 0.3503, 0.0145], ["N", 0.6739, 0.6735, 0.0112], ["N", 0.8357, 0.0018, 0.0124], ["N", 0.6657, 0.1645, 0.0132], ["N", 0.8271, 0.4882, 0.0099], ["N", 0.0011, 0.8313, 0.0133], ["N", 0.0021, 0.3303, 0.0109], ["Ga", 0.1625, 0.6657, 0.0496], ["Ga", 0.3332, 0.0002, 0.0489], ["Ga", 0.1693, 0.1671, 0.0489], ["Ga", 0.3336, 0.496, 0.0494], ["Ga", 0.5022, 0.836, 0.0502], ["Ga", 0.5002, 0.3354, 0.0499], ["Ga", 0.6672, 0.6667, 0.0486], ["Ga", 0.8336, 0.0009, 0.0494], ["Ga", 0.6671, 0.167, 0.0494], ["Ga", 0.8321, 0.497, 0.0479], ["Ga", 1.0, 0.833, 0.0499], ["Ga", 0.0004, 0.3332, 0.0482], ["N", 0.0, 0.5, 0.0612], ["N", 0.1667, 0.8333, 0.0612], ["N", 0.0, 0.0, 0.0612], ["N", 0.1667, 0.3333, 0.0612], ["N", 0.3333, 0.6667, 0.0612], ["N", 0.3333, 0.1667, 0.0612], ["N", 0.5, 0.5, 0.0612], ["N", 0.6667, 0.8333, 0.0612], ["N", 0.5, 0.0, 0.0612], ["N", 0.6667, 0.3333, 0.0612], ["N", 0.8333, 0.6667, 0.0612], ["N", 0.8333, 0.1667, 0.0612], ["Ga", 0.0, 0.5, 0.0983], ["Ga", 0.1667, 0.8333, 0.0983], ["Ga", 0.0, 0.0, 0.0983], ["Ga", 0.1667, 0.3333, 0.0983], ["Ga", 0.3333, 0.6667, 0.0983], ["Ga", 0.3333, 0.1667, 0.0983], ["Ga", 0.5, 0.5, 0.0983], ["Ga", 0.6667, 0.8333, 0.0983], ["Ga", 0.5, 0.0, 0.0983], ["Ga", 0.6667, 0.3333, 0.0983], ["Ga", 0.8333, 0.6667, 0.0983], ["Ga", 0.8333, 0.1667, 0.0983], ["N", 0.1667, 0.6667, 0.1104], ["N", 0.3333, 1.0, 0.1104], ["N", 0.1667, 0.1667, 0.1104], ["N", 0.3333, 0.5, 0.1104], ["N", 0.5, 0.8333, 0.1104], ["N", 0.5, 0.3333, 0.1104], ["N", 0.6667, 0.6667, 0.1104], ["N", 0.8333, 1.0, 0.1104], ["N", 0.6667, 0.1667, 0.1104], ["N", 0.8333, 0.5, 0.1104], ["N", 0.0, 0.8333, 0.1104], ["N", 1.0, 0.3333, 0.1104], ["Ga", 0.1667, 0.6667, 0.1474], ["Ga", 0.3333, 1.0, 0.1474], ["Ga", 0.1667, 0.1667, 0.1474], ["Ga", 0.3333, 0.5, 0.1474], ["Ga", 0.5, 0.8333, 0.1474], ["Ga", 0.5, 0.3333, 0.1474], ["Ga", 0.6667, 0.6667, 0.1474], ["Ga", 0.8333, 1.0, 0.1474], ["Ga", 0.6667, 0.1667, 0.1474], ["Ga", 0.8333, 0.5, 0.1474], ["Ga", 0.0, 0.8333, 0.1474], ["Ga", 1.0, 0.3333, 0.1474], ["N", 0.0, 0.5, 0.1595], ["N", 0.1667, 0.8333, 0.1595], ["N", 0.0, 0.0, 0.1595], ["N", 0.1667, 0.3333, 0.1595], ["N", 0.3333, 0.6667, 0.1595], ["N", 0.3333, 0.1667, 0.1595], ["N", 0.5, 0.5, 0.1595], ["N", 0.6667, 0.8333, 0.1595], ["N", 0.5, 0.0, 0.1595], ["N", 0.6667, 0.3333, 0.1595], ["N", 0.8333, 0.6667, 0.1595], ["N", 0.8333, 0.1667, 0.1595], ["Ga", 0.0, 0.5, 0.1965], ["Ga", 0.1667, 0.8333, 0.1965], ["Ga", 0.0, 0.0, 0.1965], ["Ga", 0.1667, 0.3333, 0.1965], ["Ga", 0.3333, 0.6667, 0.1965], ["Ga", 0.3333, 0.1667, 0.1965], ["Ga", 0.5, 0.5, 0.1965], ["Ga", 0.6667, 0.8333, 0.1965], ["Ga", 0.5, 0.0, 0.1965], ["Ga", 0.6667, 0.3333, 0.1965], ["Ga", 0.8333, 0.6667, 0.1965], ["Ga", 0.8333, 0.1667, 0.1965], ["N", 0.1667, 0.6667, 0.2087], ["N", 0.3333, 1.0, 0.2087], ["N", 0.1667, 0.1667, 0.2087], ["N", 0.3333, 0.5, 0.2087], ["N", 0.5, 0.8333, 0.2087], ["N", 0.5, 0.3333, 0.2087], ["N", 0.6667, 0.6667, 0.2087], ["N", 0.8333, 1.0, 0.2087], ["N", 0.6667, 0.1667, 0.2087], ["N", 0.8333, 0.5, 0.2087], ["N", 0.0, 0.8333, 0.2087], ["N", 1.0, 0.3333, 0.2087], ["H", 0.3333, 1.0, 0.228], ["H", 0.1667, 0.1667, 0.228], ["H", 0.3333, 0.5, 0.228], ["H", 0.5, 0.8333, 0.228], ["H", 0.6667, 0.6667, 0.228], ["H", 0.6667, 0.1667, 0.228], ["H", 0.8333, 0.5, 0.228], ["H", 0.0, 0.8333, 0.228], ["H", 1.0, 0.3333, 0.228], ["O", 0.0476, 0.7041, 0.7731], ["O", 0.6068, 0.5397, 0.6757], ["O", 0.145, 0.8161, 0.965], ["Ba", 0.1112, 0.7172, 0.6581], ["O", 0.7513, 0.8402, 0.7413], ["O", 0.2568, 0.5178, 0.8253], ["O", 0.3961, 0.8327, 0.9062], ["O", 0.452, 0.9432, 0.5649], ["O", 0.14, 0.1669, 0.6457], ["Ba", 0.7834, 0.4296, 0.8607], ["N", 0.1632, 0.2777, 0.9632], ["O", 0.0082, 0.0078, 0.9658], ["B", 0.415, 0.9249, 0.6229], ["Ba", 0.4715, 0.5782, 0.5864], ["Ba", 0.357, 0.6927, 0.9449], ["Ba", 0.0808, 0.3035, 0.6761], ["Ba", 0.6387, 0.1627, 0.5859], ["N", 0.5029, 0.2264, 0.9726], ["B", 0.8947, 0.4199, 0.6376], ["Ba", 0.3335, 0.5187, 0.7773], ["O", 0.8179, 0.1385, 0.6998], ["B", 0.1238, 0.0495, 0.6574], ["N", 0.567, 0.3243, 0.8165], ["O", 0.1971, 0.3605, 0.7263], ["O", 0.7076, 0.9835, 0.77], ["O", 0.6102, 0.1822, 0.8475], ["O", 0.1117, 0.0527, 0.6855], ["B", 0.986, 0.8602, 0.5658], ["Ba", 0.0436, 0.3352, 0.5966], ["Ba", 0.2451, 0.7903, 0.7333], ["O", 0.5249, 0.3584, 0.6002], ["O", 0.2786, 0.7621, 0.7837], ["O", 0.5441, 0.5459, 0.8624], ["O", 0.3371, 0.6933, 0.5665], ["B", 0.3363, 0.5495, 0.6503], ["B", 0.0137, 0.7484, 0.9531], ["N", 0.4192, 0.8831, 0.6489], ["B", 0.5868, 0.4594, 0.6966], ["O", 0.3322, 0.6092, 0.7311], ["O", 0.1307, 0.8512, 0.6985], ["B", 0.1627, 0.5606, 0.8225], ["O", 0.4383, 0.0527, 0.6177], ["O", 0.0241, 0.4374, 0.6435], ["Ba", 0.5794, 0.3302, 0.6476], ["O", 0.8866, 0.6811, 0.9669], ["B", 0.0891, 0.7216, 0.8406], ["Ba", 0.376, 0.6614, 0.873], ["Ba", 0.6313, 0.0545, 0.8887], ["B", 0.547, 0.1884, 0.8251], ["O", 0.1525, 0.0213, 0.7289], ["B", 0.389, 0.8215, 0.5777], ["O", 0.832, 0.3348, 0.898], ["O", 0.12, 0.8775, 0.5654], ["Ba", 0.0382, 0.3452, 0.9231], ["B", 0.5998, 0.5404, 0.8835], ["O", 0.5977, 0.5182, 0.7207], ["B", 0.5166, 0.1314, 0.9545], ["O", 0.2939, 0.5066, 0.9132], ["B", 0.1802, 0.1475, 0.8842], ["Ba", 0.8145, 0.538, 0.5936], ["N", 0.8339, 0.9789, 0.9026], ["B", 0.9666, 0.0419, 0.9059], ["Ba", 0.9572, 0.0895, 0.7371], ["O", 0.0214, 0.0632, 0.8084], ["O", 0.1029, 0.1393, 0.8643], ["B", 0.5036, 0.3258, 0.7924], ["O", 0.6529, 0.881, 0.9662], ["O", 0.0116, 0.2456, 0.7814], ["Ba", 0.7532, 0.7578, 0.9354], ["B", 0.1366, 0.672, 0.785], ["O", 0.5167, 0.5548, 0.9639], ["B", 0.2092, 0.4899, 0.7251], ["O", 0.3142, 0.1853, 0.8865], ["O", 0.1217, 0.9417, 0.6454], ["O", 0.5385, 0.3179, 0.6953], ["O", 0.7982, 0.3054, 0.6238], ["Ba", 0.3884, 0.274, 0.7336], ["B", 0.6898, 0.0647, 0.6954], ["N", 0.5256, 0.0087, 0.9637], ["O", 0.619, 0.8755, 0.853], ["Ba", 0.234, 0.0984, 0.6], ["Ba", 0.7714, 0.6158, 0.757], ["B", 0.509, 0.3359, 0.5736], ["N", 0.4724, 0.0739, 0.8078], ["O", 0.094, 0.5463, 0.7988], ["N", 0.6606, 0.5318, 0.904], ["O", 0.0507, 0.8116, 0.8395], ["O", 0.5217, 0.1582, 0.9294], ["Ba", 0.4006, 0.3574, 0.9306], ["B", 0.9628, 0.4547, 0.73], ["Ba", 0.7228, 0.2335, 0.779], ["O", 0.2325, 0.3636, 0.568], ["O", 0.1039, 0.1083, 0.9096], ["N", 0.1291, 0.628, 0.8428], ["O", 0.3844, 0.8203, 0.6044], ["B", 0.6579, 0.01, 0.9634], ["O", 0.843, 0.1142, 0.5667], ["B", 0.1315, 0.9711, 0.7042], ["O", 0.7855, 0.1335, 0.9649], ["Ba", 0.7708, 0.4192, 0.9364], ["Ba", 0.2161, 0.9776, 0.7961], ["N", 0.9682, 0.9822, 0.5668], ["Ba", 0.2623, 0.9474, 0.9159], ["Ba", 0.852, 0.9087, 0.8522], ["O", 0.8469, 0.4129, 0.7409], ["O", 0.3192, 0.5772, 0.6728], ["O", 0.0136, 0.4837, 0.9616], ["B", 0.8349, 0.9821, 0.5671], ["O", 0.5965, 0.7315, 0.7763], ["N", 0.5544, 0.9762, 0.692], ["B", 0.6827, 0.852, 0.7626], ["O", 0.0017, 0.7523, 0.9279], ["O", 0.3631, 0.294, 0.7905], ["B", 0.084, 0.1413, 0.9628], ["O", 0.342, 0.5068, 0.6287], ["Ba", 0.3417, 0.3217, 0.8406], ["B", 0.4862, 0.9326, 0.6695], ["Ba", 0.5617, 0.7063, 0.7022], ["N", 0.6026, 0.4615, 0.5584], ["O", 0.7035, 0.8642, 0.5652], ["N", 0.4249, 0.1978, 0.5642], ["O", 0.5814, 0.3627, 0.7702], ["O", 0.9386, 0.445, 0.5673], ["N", 0.0866, 0.5054, 0.7194], ["B", 0.0154, 0.156, 0.7956], ["O", 0.8623, 0.5225, 0.6433], ["Ba", 0.5231, 0.8714, 0.8104], ["O", 0.8729, 0.728, 0.5636]]}, "structure_after_r2scan": {"lattice_angstrom": [[9.567, 5.524, 0.0], [-9.567, 5.524, 0.0], [0.0, 0.0, 52.856]], "sites_fractional": [["Ga", 0.9909, 0.4909, 0.5344], ["Ga", 0.1599, 0.836, 0.5313], ["Ga", 0.0035, 0.0079, 0.5294], ["Ga", 0.1809, 0.3381, 0.5343], ["Ga", 0.3327, 0.6675, 0.5301], ["Ga", 0.3434, 0.168, 0.5322], ["Ga", 0.5104, 0.4921, 0.5295], ["Ga", 0.6677, 0.8347, 0.5295], ["Ga", 0.4894, 0.9922, 0.53], ["Ga", 0.6545, 0.3496, 0.5315], ["Ga", 0.8332, 0.6705, 0.5294], ["Ga", 0.8367, 0.1666, 0.5313], ["N", 0.1601, 0.6643, 0.521], ["N", 0.3276, 0.9949, 0.5183], ["N", 0.1738, 0.1702, 0.5198], ["N", 0.3427, 0.5049, 0.5196], ["N", 0.5011, 0.8333, 0.518], ["N", 0.4928, 0.3268, 0.5144], ["N", 0.6674, 0.6693, 0.5181], ["N", 0.8333, 0.0024, 0.5173], ["N", 0.6641, 0.1711, 0.523], ["N", 0.8328, 0.502, 0.5191], ["N", 0.9987, 0.8376, 0.5171], ["N", 0.006, 0.3328, 0.5205], ["Ga", 0.1645, 0.6662, 0.4828], ["Ga", 0.3318, 1.0, 0.4818], ["Ga", 0.169, 0.1684, 0.4826], ["Ga", 0.3345, 0.4998, 0.4824], ["Ga", 0.5003, 0.8331, 0.4813], ["Ga", 0.4989, 0.3321, 0.4797], ["Ga", 0.6666, 0.6668, 0.4814], ["Ga", 0.8337, 0.0004, 0.4811], ["Ga", 0.6665, 0.1681, 0.483], ["Ga", 0.8337, 0.5001, 0.4822], ["Ga", 0.0001, 0.8341, 0.4811], ["Ga", 0.002, 0.3338, 0.483], ["N", 0.0, 0.5, 0.4696], ["N", 0.1667, 0.8333, 0.4696], ["N", 0.0, 0.0, 0.4696], ["N", 0.1667, 0.3333, 0.4696], ["N", 0.3333, 0.6667, 0.4696], ["N", 0.3333, 0.1667, 0.4696], ["N", 0.5, 0.5, 0.4696], ["N", 0.6667, 0.8333, 0.4696], ["N", 0.5, 0.0, 0.4696], ["N", 0.6667, 0.3333, 0.4696], ["N", 0.8333, 0.6667, 0.4696], ["N", 0.8333, 0.1667, 0.4696], ["Ga", 0.0, 0.5, 0.4326], ["Ga", 0.1667, 0.8333, 0.4326], ["Ga", 0.0, 0.0, 0.4326], ["Ga", 0.1667, 0.3333, 0.4326], ["Ga", 0.3333, 0.6667, 0.4326], ["Ga", 0.3333, 0.1667, 0.4326], ["Ga", 0.5, 0.5, 0.4326], ["Ga", 0.6667, 0.8333, 0.4326], ["Ga", 0.5, 0.0, 0.4326], ["Ga", 0.6667, 0.3333, 0.4326], ["Ga", 0.8333, 0.6667, 0.4326], ["Ga", 0.8333, 0.1667, 0.4326], ["N", 0.1667, 0.6667, 0.4204], ["N", 0.3333, 1.0, 0.4204], ["N", 0.1667, 0.1667, 0.4204], ["N", 0.3333, 0.5, 0.4204], ["N", 0.5, 0.8333, 0.4204], ["N", 0.5, 0.3333, 0.4204], ["N", 0.6667, 0.6667, 0.4204], ["N", 0.8333, 1.0, 0.4204], ["N", 0.6667, 0.1667, 0.4204], ["N", 0.8333, 0.5, 0.4204], ["N", 0.0, 0.8333, 0.4204], ["N", 1.0, 0.3333, 0.4204], ["Ga", 0.1667, 0.6667, 0.3834], ["Ga", 0.3333, 1.0, 0.3834], ["Ga", 0.1667, 0.1667, 0.3834], ["Ga", 0.3333, 0.5, 0.3834], ["Ga", 0.5, 0.8333, 0.3834], ["Ga", 0.5, 0.3333, 0.3834], ["Ga", 0.6667, 0.6667, 0.3834], ["Ga", 0.8333, 1.0, 0.3834], ["Ga", 0.6667, 0.1667, 0.3834], ["Ga", 0.8333, 0.5, 0.3834], ["Ga", 0.0, 0.8333, 0.3834], ["Ga", 1.0, 0.3333, 0.3834], ["N", 0.0, 0.5, 0.3713], ["N", 0.1667, 0.8333, 0.3713], ["N", 0.0, 0.0, 0.3713], ["N", 0.1667, 0.3333, 0.3713], ["N", 0.3333, 0.6667, 0.3713], ["N", 0.3333, 0.1667, 0.3713], ["N", 0.5, 0.5, 0.3713], ["N", 0.6667, 0.8333, 0.3713], ["N", 0.5, 0.0, 0.3713], ["N", 0.6667, 0.3333, 0.3713], ["N", 0.8333, 0.6667, 0.3713], ["N", 0.8333, 0.1667, 0.3713], ["Ga", 0.0, 0.5, 0.3343], ["Ga", 0.1667, 0.8333, 0.3343], ["Ga", 0.0, 0.0, 0.3343], ["Ga", 0.1667, 0.3333, 0.3343], ["Ga", 0.3333, 0.6667, 0.3343], ["Ga", 0.3333, 0.1667, 0.3343], ["Ga", 0.5, 0.5, 0.3343], ["Ga", 0.6667, 0.8333, 0.3343], ["Ga", 0.5, 0.0, 0.3343], ["Ga", 0.6667, 0.3333, 0.3343], ["Ga", 0.8333, 0.6667, 0.3343], ["Ga", 0.8333, 0.1667, 0.3343], ["N", 0.1667, 0.6667, 0.3222], ["N", 0.3333, 1.0, 0.3222], ["N", 0.1667, 0.1667, 0.3222], ["N", 0.3333, 0.5, 0.3222], ["N", 0.5, 0.8333, 0.3222], ["N", 0.5, 0.3333, 0.3222], ["N", 0.6667, 0.6667, 0.3222], ["N", 0.8333, 1.0, 0.3222], ["N", 0.6667, 0.1667, 0.3222], ["N", 0.8333, 0.5, 0.3222], ["N", 0.0, 0.8333, 0.3222], ["N", 1.0, 0.3333, 0.3222], ["H", 0.3333, 1.0, 0.3029], ["H", 0.1667, 0.1667, 0.3029], ["H", 0.3333, 0.5, 0.3029], ["H", 0.5, 0.8333, 0.3029], ["H", 0.6667, 0.6667, 0.3029], ["H", 0.6667, 0.1667, 0.3029], ["H", 0.8333, 0.5, 0.3029], ["H", 0.0, 0.8333, 0.3029], ["H", 1.0, 0.3333, 0.3029], ["Ga", 0.9992, 0.4934, 0.9955], ["Ga", 0.1659, 0.834, 0.9996], ["Ga", 0.0028, 0.9979, 0.0027], ["Ga", 0.1678, 0.327, 0.9983], ["Ga", 0.3302, 0.664, 0.0081], ["Ga", 0.3574, 0.1778, 0.9991], ["Ga", 0.5072, 0.5106, 0.9973], ["Ga", 0.6683, 0.8374, 0.0002], ["Ga", 0.4991, 0.0011, 0.9996], ["Ga", 0.6434, 0.3181, 0.0002], ["Ga", 0.84, 0.6646, 0.0007], ["Ga", 0.8322, 0.1678, 0.9996], ["N", 0.1615, 0.664, 0.0117], ["N", 0.3329, 0.998, 0.0118], ["N", 0.1765, 0.1646, 0.0117], ["N", 0.3318, 0.4967, 0.0114], ["N", 0.4992, 0.8327, 0.0128], ["N", 0.5007, 0.35, 0.0146], ["N", 0.6756, 0.6748, 0.0114], ["N", 0.8365, 0.0026, 0.0123], ["N", 0.6661, 0.1645, 0.0132], ["N", 0.8276, 0.4887, 0.0099], ["N", 0.0024, 0.8327, 0.0132], ["N", 0.0025, 0.3308, 0.0109], ["Ga", 0.1628, 0.6659, 0.0494], ["Ga", 0.3332, 0.0002, 0.0487], ["Ga", 0.1694, 0.167, 0.0487], ["Ga", 0.3335, 0.496, 0.0492], ["Ga", 0.5021, 0.8359, 0.05], ["Ga", 0.5002, 0.3355, 0.0499], ["Ga", 0.6676, 0.6671, 0.0485], ["Ga", 0.8337, 0.001, 0.0492], ["Ga", 0.6671, 0.1671, 0.0493], ["Ga", 0.8319, 0.4968, 0.0478], ["Ga", 0.0001, 0.8332, 0.0497], ["Ga", 0.0002, 0.3332, 0.0481], ["N", 0.0, 0.5, 0.0612], ["N", 0.1667, 0.8333, 0.0612], ["N", 0.0, 0.0, 0.0612], ["N", 0.1667, 0.3333, 0.0612], ["N", 0.3333, 0.6667, 0.0612], ["N", 0.3333, 0.1667, 0.0612], ["N", 0.5, 0.5, 0.0612], ["N", 0.6667, 0.8333, 0.0612], ["N", 0.5, 0.0, 0.0612], ["N", 0.6667, 0.3333, 0.0612], ["N", 0.8333, 0.6667, 0.0612], ["N", 0.8333, 0.1667, 0.0612], ["Ga", 0.0, 0.5, 0.0983], ["Ga", 0.1667, 0.8333, 0.0983], ["Ga", 0.0, 0.0, 0.0983], ["Ga", 0.1667, 0.3333, 0.0983], ["Ga", 0.3333, 0.6667, 0.0983], ["Ga", 0.3333, 0.1667, 0.0983], ["Ga", 0.5, 0.5, 0.0983], ["Ga", 0.6667, 0.8333, 0.0983], ["Ga", 0.5, 0.0, 0.0983], ["Ga", 0.6667, 0.3333, 0.0983], ["Ga", 0.8333, 0.6667, 0.0983], ["Ga", 0.8333, 0.1667, 0.0983], ["N", 0.1667, 0.6667, 0.1104], ["N", 0.3333, 1.0, 0.1104], ["N", 0.1667, 0.1667, 0.1104], ["N", 0.3333, 0.5, 0.1104], ["N", 0.5, 0.8333, 0.1104], ["N", 0.5, 0.3333, 0.1104], ["N", 0.6667, 0.6667, 0.1104], ["N", 0.8333, 1.0, 0.1104], ["N", 0.6667, 0.1667, 0.1104], ["N", 0.8333, 0.5, 0.1104], ["N", 0.0, 0.8333, 0.1104], ["N", 1.0, 0.3333, 0.1104], ["Ga", 0.1667, 0.6667, 0.1474], ["Ga", 0.3333, 1.0, 0.1474], ["Ga", 0.1667, 0.1667, 0.1474], ["Ga", 0.3333, 0.5, 0.1474], ["Ga", 0.5, 0.8333, 0.1474], ["Ga", 0.5, 0.3333, 0.1474], ["Ga", 0.6667, 0.6667, 0.1474], ["Ga", 0.8333, 1.0, 0.1474], ["Ga", 0.6667, 0.1667, 0.1474], ["Ga", 0.8333, 0.5, 0.1474], ["Ga", 0.0, 0.8333, 0.1474], ["Ga", 1.0, 0.3333, 0.1474], ["N", 0.0, 0.5, 0.1595], ["N", 0.1667, 0.8333, 0.1595], ["N", 0.0, 0.0, 0.1595], ["N", 0.1667, 0.3333, 0.1595], ["N", 0.3333, 0.6667, 0.1595], ["N", 0.3333, 0.1667, 0.1595], ["N", 0.5, 0.5, 0.1595], ["N", 0.6667, 0.8333, 0.1595], ["N", 0.5, 0.0, 0.1595], ["N", 0.6667, 0.3333, 0.1595], ["N", 0.8333, 0.6667, 0.1595], ["N", 0.8333, 0.1667, 0.1595], ["Ga", 0.0, 0.5, 0.1965], ["Ga", 0.1667, 0.8333, 0.1965], ["Ga", 0.0, 0.0, 0.1965], ["Ga", 0.1667, 0.3333, 0.1965], ["Ga", 0.3333, 0.6667, 0.1965], ["Ga", 0.3333, 0.1667, 0.1965], ["Ga", 0.5, 0.5, 0.1965], ["Ga", 0.6667, 0.8333, 0.1965], ["Ga", 0.5, 0.0, 0.1965], ["Ga", 0.6667, 0.3333, 0.1965], ["Ga", 0.8333, 0.6667, 0.1965], ["Ga", 0.8333, 0.1667, 0.1965], ["N", 0.1667, 0.6667, 0.2087], ["N", 0.3333, 1.0, 0.2087], ["N", 0.1667, 0.1667, 0.2087], ["N", 0.3333, 0.5, 0.2087], ["N", 0.5, 0.8333, 0.2087], ["N", 0.5, 0.3333, 0.2087], ["N", 0.6667, 0.6667, 0.2087], ["N", 0.8333, 1.0, 0.2087], ["N", 0.6667, 0.1667, 0.2087], ["N", 0.8333, 0.5, 0.2087], ["N", 0.0, 0.8333, 0.2087], ["N", 1.0, 0.3333, 0.2087], ["H", 0.3333, 1.0, 0.228], ["H", 0.1667, 0.1667, 0.228], ["H", 0.3333, 0.5, 0.228], ["H", 0.5, 0.8333, 0.228], ["H", 0.6667, 0.6667, 0.228], ["H", 0.6667, 0.1667, 0.228], ["H", 0.8333, 0.5, 0.228], ["H", 0.0, 0.8333, 0.228], ["H", 1.0, 0.3333, 0.228], ["O", 0.9869, 0.6212, 0.7754], ["O", 0.5581, 0.5026, 0.6765], ["O", 0.1486, 0.8199, 0.9647], ["Ba", 0.0999, 0.6815, 0.6593], ["O", 0.7175, 0.7972, 0.7415], ["O", 0.2767, 0.526, 0.8267], ["O", 0.3844, 0.8344, 0.9056], ["O", 0.442, 0.9344, 0.5641], ["O", 0.1063, 0.1208, 0.644], ["Ba", 0.7962, 0.4369, 0.8605], ["N", 0.1614, 0.279, 0.963], ["O", 0.0069, 0.0089, 0.9655], ["B", 0.4084, 0.9034, 0.6228], ["Ba", 0.4608, 0.5645, 0.5888], ["Ba", 0.3484, 0.7059, 0.945], ["Ba", 0.0668, 0.2628, 0.6774], ["Ba", 0.6279, 0.1486, 0.5866], ["N", 0.5031, 0.2269, 0.9725], ["B", 0.8806, 0.3912, 0.6382], ["Ba", 0.2968, 0.4659, 0.7785], ["O", 0.8118, 0.1028, 0.7014], ["B", 0.093, 0.0041, 0.6558], ["N", 0.5754, 0.3242, 0.8165], ["O", 0.1675, 0.3234, 0.729], ["O", 0.6804, 0.9419, 0.771], ["O", 0.5997, 0.2011, 0.853], ["O", 0.08, 0.0076, 0.6835], ["B", 0.9821, 0.8541, 0.5658], ["Ba", 0.0357, 0.3165, 0.5975], ["Ba", 0.1689, 0.736, 0.7382], ["O", 0.5252, 0.3478, 0.6008], ["O", 0.2236, 0.7564, 0.7899], ["O", 0.6129, 0.5922, 0.8608], ["O", 0.345, 0.6863, 0.5654], ["B", 0.3018, 0.5205, 0.6501], ["B", 0.0171, 0.7514, 0.953], ["N", 0.4005, 0.8489, 0.6482], ["B", 0.5304, 0.4157, 0.6967], ["O", 0.2799, 0.5723, 0.7347], ["O", 0.0988, 0.8084, 0.6982], ["B", 0.1692, 0.5517, 0.8264], ["O", 0.4291, 0.0315, 0.6186], ["O", 0.0058, 0.4023, 0.645], ["Ba", 0.568, 0.3047, 0.6488], ["O", 0.89, 0.6821, 0.9668], ["B", 0.1037, 0.7104, 0.8503], ["Ba", 0.3885, 0.6672, 0.8745], ["Ba", 0.6279, 0.0599, 0.8888], ["B", 0.5484, 0.1902, 0.8282], ["O", 0.1099, 0.9765, 0.7275], ["B", 0.3927, 0.8131, 0.5768], ["O", 0.8336, 0.3373, 0.8992], ["O", 0.1163, 0.8718, 0.5649], ["Ba", 0.0446, 0.3545, 0.9227], ["B", 0.6328, 0.564, 0.8837], ["O", 0.5417, 0.4675, 0.7215], ["B", 0.5082, 0.1283, 0.9542], ["O", 0.3019, 0.5165, 0.9143], ["B", 0.1712, 0.1518, 0.8805], ["Ba", 0.8143, 0.5311, 0.5947], ["N", 0.8173, 0.9631, 0.9015], ["B", 0.9501, 0.0417, 0.9032], ["Ba", 0.9254, 0.0468, 0.7408], ["O", 0.9702, 0.992, 0.8067], ["O", 0.1041, 0.1258, 0.8587], ["B", 0.4906, 0.2976, 0.7938], ["O", 0.6528, 0.8832, 0.9663], ["O", 0.9929, 0.2084, 0.7865], ["Ba", 0.7525, 0.7584, 0.9362], ["B", 0.0941, 0.6364, 0.7902], ["O", 0.5242, 0.5538, 0.9642], ["B", 0.166, 0.4471, 0.7274], ["O", 0.3065, 0.1991, 0.8857], ["O", 0.0964, 0.8986, 0.6437], ["O", 0.48, 0.274, 0.6938], ["O", 0.7881, 0.2841, 0.6226], ["Ba", 0.354, 0.2154, 0.7346], ["B", 0.6856, 0.0333, 0.6951], ["N", 0.5256, 0.0101, 0.9634], ["O", 0.6099, 0.8767, 0.853], ["Ba", 0.2265, 0.0766, 0.6012], ["Ba", 0.7284, 0.5653, 0.7567], ["B", 0.5045, 0.3266, 0.5744], ["N", 0.4812, 0.0639, 0.8134], ["O", 0.0839, 0.5216, 0.8046], ["N", 0.6572, 0.5293, 0.9059], ["O", 0.0687, 0.8032, 0.8527], ["O", 0.4997, 0.1481, 0.9291], ["Ba", 0.4008, 0.3596, 0.9304], ["B", 0.9148, 0.3979, 0.7283], ["Ba", 0.7084, 0.2082, 0.7825], ["O", 0.2284, 0.363, 0.5677], ["O", 0.0879, 0.1229, 0.9051], ["N", 0.1375, 0.6122, 0.8482], ["O", 0.3936, 0.8088, 0.6033], ["B", 0.658, 0.0125, 0.9634], ["O", 0.8399, 0.1093, 0.5661], ["B", 0.0956, 0.9274, 0.7029], ["O", 0.7858, 0.136, 0.9649], ["Ba", 0.7681, 0.4168, 0.9372], ["Ba", 0.2238, 0.9781, 0.8101], ["N", 0.9648, 0.9769, 0.5665], ["Ba", 0.2477, 0.9498, 0.9104], ["Ba", 0.8265, 0.8787, 0.8523], ["O", 0.7962, 0.3563, 0.7382], ["O", 0.2872, 0.5483, 0.6726], ["O", 0.0185, 0.4895, 0.9617], ["B", 0.8316, 0.9771, 0.5669], ["O", 0.5528, 0.6868, 0.775], ["N", 0.5526, 0.9521, 0.6893], ["B", 0.6484, 0.8092, 0.7629], ["O", 0.0046, 0.7558, 0.9278], ["O", 0.349, 0.2638, 0.7954], ["B", 0.0823, 0.1427, 0.9626], ["O", 0.3036, 0.477, 0.6282], ["Ba", 0.3863, 0.3489, 0.8439], ["B", 0.4768, 0.9054, 0.6679], ["Ba", 0.5117, 0.6656, 0.706], ["N", 0.599, 0.4536, 0.559], ["O", 0.6995, 0.8603, 0.565], ["N", 0.4163, 0.1902, 0.5648], ["O", 0.5469, 0.313, 0.7699], ["O", 0.9406, 0.4427, 0.5675], ["N", 0.0411, 0.4503, 0.7185], ["B", 0.9818, 0.1032, 0.798], ["O", 0.8479, 0.4935, 0.6442], ["Ba", 0.4934, 0.8377, 0.8105], ["O", 0.8696, 0.7213, 0.5638]]}, "definitions": "The barrier for holes is the channel's valence edge less the insulator's, and that for electrons is the insulator's conduction edge less the channel's. By our own rule, the glass's valence edge passes over one filled level for every 20 anions, which in oxides usually puts it 0.2 to 0.7 eV under the highest, and with nitrogen can put it further. Its conduction edge passes over up to as many empty levels that are spread over fewer than ten atoms.", "run_times": ["r²SCAN and HSE06 on the channel's crystal (4 atoms): 11 s on 16 vCPUs (Intel Xeon).", "melt, quench and vibrations of the glass with PET-MAD, 6 runs (111 atoms): 1,633 to 2,477 s each on 4 vCPUs (AMD EPYC).", "r²SCAN relaxation of the glass in the DFT code, 6 runs (111 atoms): 252 to 804 s each on 16 vCPUs (AMD EPYC, Intel Xeon).", "levels of the glass in the DFT code, once with HSE06 and twice with dielectric-dependent PBE0, 6 runs (111 atoms): 382 to 798 s each on 16 vCPUs (Intel Xeon).", "melt and quench of the insulator on the channel with PET-MAD, 10 runs (296 atoms): 1,240 to 1,896 s each on 16 vCPUs (AMD EPYC).", "r²SCAN relaxation of the stack in the DFT code, 10 runs (386 atoms): 571 to 1,729 s each on 16 vCPUs (AMD EPYC, Intel Xeon)."]}